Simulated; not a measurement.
{"formula": "CoTiO3", "space_group": "R-3", "property": "the optical frequencies, with the atoms that move in each", "method": {"name": "lattice dynamics at Γ, starting from the crystal as relaxed in r²SCANh", "program": "our DFT code", "run_in": "r²SCANh", "as_run": ["Our DFT code calculated the vibrations at Γ from displacements in r²SCANh, for the relaxed crystal, in its magnetic order. The force constants come from a coarser k-mesh than usual, on which soft polar vibrations come out too soft."], "in_general": "The harmonic frequencies at the zone centre of the primitive cell are calculated in the ground state's own method and magnetic order, for a metal or an insulator. They leave out the longitudinal shift, anharmonicity and the rest of the zone, so they can't show that a crystal is stable. Against 15 or more crystals' measurements, r²SCAN's and HSE06's highest frequency was typically 2 or 3% off, more if soft. Our DFT code gives the force constants, or VASP the forces on displaced atoms, from which our own scripts take them. The scripts impose the crystal's symmetry and the acoustic sum rule, and find the modes."}, "notes": ["Our DFT code calculated the vibrations at Γ from displacements in r²SCANh, for the relaxed crystal, in its magnetic order. The force constants come from a coarser k-mesh than usual, on which soft polar vibrations come out too soft."], "values": {"lowest_optical_vibration_at_Γ_in_cm⁻¹": 170, "highest_vibration_at_Γ_without_the_longitudinal_shift_in_cm⁻¹": 707}, "structure": {"cell": {"a": 5.049, "c": 13.836}, "sites": [["Co", "6c", 0, 0, 0.144], ["Ti", "6c", 0, 0, 0.3551], ["O", "18f", 0.0181, 0.3712, 0.9206]], "relaxed_in": "r²SCANh", "starting_structure": "a measured one from the Crystallography Open Database"}, "notes_on_the_results": {"notes": ["Optical vibrations at Γ in cm⁻¹, each with the element that has the largest share of its kinetic energy: 170 (88% Co), 215 (×2, 89% Co), 234 (×2, 46% Co), 240 (53% Co), 248 (87% Ti), 278 (×2, 94% O), 303 (×2, 75% O), 336 (×2, 52% Ti), 389 (59% O), 392 (99% O), 426 (×2, 93% O), 473 (×2, 67% O), 484 (99% O), 500 (71% O), 520 (×2, 87% O), 615 (×2, 88% O), 695 (95% O), 707 (99% O). In a polar crystal these are the transverse frequencies.", "Each element's frequency in cm⁻¹, if one of its atoms moved in every primitive cell, all in step, with the other atoms held, as a root mean square over sites and directions: Co 214, Ti 344 and O 460. The root mean square of all the frequencies at Γ, with the three acoustic ones as zero, is 400 cm⁻¹."]}, "run_times": {"this_calculation": ["Our DFT code, r²SCANh finite-difference Γ-point phonons with their ground state (20 atoms, 25 k-points, spin-polarised): 89 min on 32 vCPUs (AMD EPYC)."]}}